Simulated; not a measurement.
{"formula": "HfW2O8", "space_group": "P-3m1", "property": "electronic permittivity and Born charges", "method": {"name": "HSE06 perturbation theory, with the ions held, on the structure from r²SCAN+rVV10", "program": "dft", "known_error": "In our tests of HSE06 on 19 crystals without moments, the electronic permittivity was typically 2% from the measured one, and at worst 35% too low."}, "notes": ["The indices and the reflectance, at normal incidence, hold well below the gap and above the vibrations, and the polarisability is by Clausius and Mossotti's relation. A single permittivity is a mean over directions, and the single index and the reflectance follow from the mean electronic permittivity. The principal indices are listed lowest first, and the birefringence is their spread.", "Tensors have x along a and y in the plane of a and b, and a Born tensor is that of the atom at its site's listed position, with a row for each direction of the field. An element's sites are numbered in the structure's order.", "The structure's stability wasn't tested in HSE06.", "The values leave out spin–orbit coupling.", "The remaining notes are on the crystal's structure and ground state.", "In a wide-gap oxide of Ti, V, Nb, Ta, Mo or W, the gap in r²SCAN+rVV10 is typically 0 to 15% below the measured edge of absorption, by our tests.", "With spin–orbit coupling a gap in r²SCAN+rVV10 is usually too narrow, so it needn't be nearer the real one than the gap without."], "values": {"electronic_permittivity": 3.38, "refractive_index": 1.84, "principal_refractive_indices": [1.777, 1.87, 1.87], "birefringence": 0.093, "reflectance_below_the_gap": 0.087, "electronic_polarisability_Å3_per_formula_unit": 17.9, "electronic_permittivity_tensor": [[3.5, 0, 0], [0, 3.5, 0], [0, 0, 3.16]], "born_charges_e": [{"site": "Hf", "mean": 6.92, "tensor": [[7.51, 0, 0], [0, 7.51, 0], [0, 0, 5.74]]}, {"site": "W", "mean": 4.59, "tensor": [[4.87, 0, 0], [0, 4.87, 0], [0, 0, 4.03]]}, {"site": "O1", "mean": -1.28, "tensor": [[-0.72, 0, 0], [0, -0.72, 0], [0, 0, -2.41]]}, {"site": "O2", "mean": -2.26, "tensor": [[-3.49, 1.48, -1.45], [1.48, -1.78, 0.84], [-1.22, 0.7, -1.5]]}]}, "structure": {"cell": {"a": 5.896, "c": 5.618}, "sites": [["Hf", "1a", 0, 0, 0], ["W", "2d", "1/3", "2/3", 0.3063], ["O", "2d", "1/3", "2/3", 0.6127], ["O", "6i", 0.1665, 0.8335, 0.2066]], "relaxed_in": "r²SCAN+rVV10", "starting_structure": "a calculated one from the Open Quantum Materials Database"}, "ground_state": {"method": "r²SCAN+rVV10", "program": "dft", "energy_above_hull_meV_per_atom": 77, "magnetic_order": "none"}, "run_times": {"this_property": ["HSE06 single point (11 atoms, 18 k-points): 6 s on 16 vCPUs (AMD EPYC).", "HSE06 DFPT permittivity and Born charges with their ground state (11 atoms, 18 k-points, further k-points of its own for the field's response): 39 s on 16 vCPUs (AMD EPYC).", "Together these used 12 vCPU-minutes."]}}